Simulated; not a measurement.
{"material": "Pm-3m NdZn(110) on P6₃22 Ni₃N(11-21)", "family": "joints between two conductors", "design": {"substrate": "Ni3N", "film": "NdZn", "fit": 1}, "method": "One abrupt interface between two stoichiometric slabs in vacuum, at 0 K, with the film strained to the substrate. Indices are on the axes of each space group's standard setting. Each crystal was relaxed beforehand in r²SCAN+rVV10 in VASP. The learned potential PET-MAD ranked its faces and endings, and with D3 chose the arrangement, and but for magnetic metals and some other magnets set the film's thinning and inner displacements and each slab's far face, which DFT holds as they are. r²SCAN+rVV10 in our DFT code (PAW, 480 eV, dipole correction) relaxed up to 6 Å on each side of the interface, and the same atoms of each slab alone, for up to three pairs of endings. The values are those of the pair with the highest work of separation less the cost of its two cuts, which is the potential's less what the bare slabs gain in DFT. That pair's bare substrate is then looked up in a table, made once beforehand, of the slabs that this library's calculations relaxed for the same cut of that face. The lowest in the same cell and on the same k-mesh is taken, unless one on another mesh, or in a smaller cell that tiles this one, is clearly lower. Any with more paired anions is passed over. The table's slab is run as it stands, in this cell and on this k-mesh, and here it's 0.08 J/m² lower than the search's own. So the work of separation, the substrate's bare levels and the contact potential are that slab's. The bare film is the search's own, and may not be its lowest.", "check_against_measurements": {"summary": "The works were compared with published values for 30 pairs. The 6 pairs of solid elements, whose values rest on estimated surface energies, were 0.27 J/m² off (root mean square), but the 24 of a metal on a carbide, nitride or boride, mostly measured as liquid drops and then raised by 28% (the median by which the solid metals' calculated surface energies exceed their liquids' measured surface tensions), were 1.3 J/m² too high on average, and their differences hardly beat predicting none (1.15 against 1.26 J/m²). The work functions of 41 faces, nearly all of elements, were 0.31 eV off, and 0.11 eV too low on average. Works between other compounds, and the distance, are unchecked. About a fifth of the library was added after this comparison: most of its magnets, ordered alloys and semimetals, every crystal of over 24 atoms, and those with Pr, Nd or a noble gas.", "properties": {"work of separation": {"bar": "missed, with an error in a change of 1.18 J/m², against a bar of 0.45 and 1.44 for predicting no change", "least_change_taken_as_resolved": "1.45 J/m²"}, "contact potential": {"bar": "missed, with an error in a change of 0.41 eV, against a bar of 0.30 and 0.82 for predicting no change", "least_change_taken_as_resolved": "0.45 eV"}}}, "warnings": ["The 4f electrons of Nd are held in the core, as for a trivalent atom, by pslibrary's PAW files with an added f projector that was set by agreement with VASP.", "Nothing tests how far the two crystals would react in time, or whether this interface could be grown. Other faces, endings or oxygen contents can give very different values."], "caution": "Some of these results are doubtful; see the notes after them.", "substrate": {"formula": "Ni3N", "space_group": "P6_322", "lattice_lengths_A": [4.57, 4.57, 4.228], "face": "(11-21)", "cells_in_the_ending": 1, "outer_planes_before_relaxing": "N, Ni₃N at 0.9 Å, Ni₃ at 1.2 Å, N at 2.0 Å", "on_the_relaxed_bare_face": "each element's outermost atom lies at a depth of 0.0 Å for N and 0.1 Å for Ni", "bare_work_function_eV": 5.08}, "film": {"formula": "NdZn", "space_group": "Pm-3m", "lattice_lengths_A": [3.652, 3.652, 3.652], "face": "(110)", "cells_in_the_ending": 1, "outer_planes_before_relaxing": "NdZn, NdZn at 2.6 Å", "on_the_relaxed_bare_face": "each element's outermost atom lies at a depth of 0.0 Å for Nd and 0.2 Å for Zn", "note": "The lattice lengths are the unstrained crystal's, and the bare levels the strained film's.", "bare_work_function_eV": 3.29}, "fit": "4 cells of NdZn(110) on 2 of Ni₃N(11-21), with [1-1-1] along [1-213], in 76.1 Å² and 136 atoms; the film is strained by +2.9% and −1.9% in the plane and −0.7% along its normal", "values": {"work_of_separation_J_per_m2": 3.22, "shortest_distance_across_A": 2.22, "contact_potential_eV": -1.79}, "standard_errors": {"shortest_distance_across_A": 0.1}, "definitions": {"work_of_separation_J_per_m2": "The energy to part the interface into two relaxed slabs, with the film still strained.", "shortest_distance_across_A": "The shortest distance between an atom of the substrate and one of the film.", "contact_potential_eV": "The film's work function less the substrate's, on the bare faces that join.", "standard_errors": "Rough allowances for tied endings or joined cells, a field in a slab, charge in r²SCAN's bands or a semimetal's gap on the k-mesh. They aren't statistical, and leave out the method's own error."}, "search": ["the learned potential PET-MAD, with D3's dispersion, relaxed 32 placings of 2 pairs of endings, and has a work of separation of 3.33 J/m² for this one, against its own bare slabs", "Ni₃N ends, before relaxing and in one cell of its face, in N, Ni₃N at 0.9 Å, Ni₃ at 1.2 Å, N at 2.0 Å", "NdZn ends, before relaxing and in one cell of its face, in NdZn, NdZn at 2.6 Å", "the potential has no spin, and was given La in place of Nd"], "other_endings": ["with Ni₃N ending in Ni₃N, Ni₃ at 0.4 Å, N at 1.2 Å, Ni₃N at 2.1 Å, the search's own cells rank 0.09 J/m² behind in the same DFT, and that pair was taken no further", "another pair of endings ties with the first, in this ranking or in the potential's alone, so its values could have come first"], "bonding": "shortest distance across 2.22 Å (Zn–N, the film's atom first); contacts within 1.17 times their covalent radii and 0.7 Å of both atoms' shortest: Zn–N 1.3 per nm² at 2.22 Å, Nd–N 7.9 per nm² at 2.30–2.77 Å, Zn–Ni 15.8 per nm² at 2.37–2.79 Å, Nd–Ni 11.8 per nm² at 2.61–3.02 Å", "structure": {"cell_A": [[6.226, 0.0, 0.0], [-2.387, 12.221, 0.0], [0.0, 0.0, 38.4]], "symbols": "Ni Ni Ni N Ni Ni Ni N Ni Ni Ni N Ni Ni Ni N Ni Ni Ni N Ni Ni Ni N Ni Ni Ni N Ni Ni Ni N Ni Ni Ni N Ni Ni Ni N Ni Ni Ni N Ni Ni Ni N Ni Ni Ni N Ni Ni Ni N Ni Ni Ni N Ni Ni Ni N Ni Ni Ni N Ni Ni Ni N Ni Ni Ni N Ni Ni Ni N Ni Ni Ni N Ni Ni Ni N Ni Ni Ni N Ni Ni Ni N Nd Zn Nd Zn Nd Zn Nd Zn Nd Zn Nd Zn Nd Zn Nd Zn Nd Zn Nd Zn Nd Zn Nd Zn Nd Zn Nd Zn Nd Zn Nd Zn Nd Zn Nd Zn Nd Zn Nd Zn", "substrate_atoms": 96, "positions_from_the_learned_potential_A": [[3.26, 2.57, 7.56], [1.43, 0.3, 7.64], [4.87, 4.53, 7.59], [5.06, 2.71, 7.55], [0.64, 2.91, 7.76], [2.37, 4.95, 7.83], [5.23, 0.89, 7.86], [1.91, 1.81, 8.51], [0.33, 4.83, 9.45], [4.88, 2.8, 9.48], [3.22, 0.79, 9.43], [2.18, 5.05, 9.6], [4.03, 5.3, 9.77], [0.63, 1.18, 9.8], [2.31, 3.19, 9.81], [5.27, 4.2, 10.63], [4.86, 1.13, 11.43], [2.0, 5.17, 11.46], [0.34, 3.17, 11.47], [0.48, 1.31, 11.62], [2.33, 1.53, 11.76], [3.96, 3.53, 11.77], [-0.55, 5.58, 11.81], [3.59, 0.46, 12.62], [1.99, 3.49, 13.41], [0.29, 1.41, 13.47], [3.69, 5.53, 13.45], [3.83, 3.68, 13.62], [-0.56, 3.9, 13.77], [1.09, 5.9, 13.75], [4.02, 1.83, 13.8], [0.71, 2.82, 14.59], [-0.9, 5.88, 15.43], [3.68, 3.75, 15.46], [2.04, 1.75, 15.34], [0.95, 6.06, 15.59], [4.0, 0.19, 15.81], [5.67, 2.2, 15.81], [1.1, 4.23, 15.73], [4.08, 5.18, 16.62], [3.79, 2.22, 17.66], [2.04, 0.1, 17.51], [5.37, 4.2, 17.59], [5.67, 2.37, 17.7], [1.31, 2.59, 17.47], [2.76, 4.47, 17.68], [5.66, 0.53, 17.76], [2.34, 1.56, 18.63], [2.06, 8.68, 7.56], [0.24, 6.41, 7.64], [3.68, 10.64, 7.59], [3.87, 8.83, 7.55], [-0.55, 9.02, 7.76], [1.18, 11.06, 7.83], [4.04, 7.0, 7.86], [0.71, 7.92, 8.51], [-0.86, 10.94, 9.45], [3.68, 8.91, 9.48], [2.03, 6.9, 9.43], [0.99, 11.16, 9.6], [2.83, 11.41, 9.77], [-0.56, 7.29, 9.8], [1.12, 9.3, 9.81], [4.08, 10.31, 10.63], [3.67, 7.24, 11.43], [0.8, 11.28, 11.46], [-0.85, 9.28, 11.47], [-0.71, 7.42, 11.62], [1.14, 7.64, 11.76], [2.77, 9.64, 11.77], [-1.74, 11.69, 11.81], [2.4, 6.57, 12.62], [0.78, 9.6, 13.44], [-0.9, 7.56, 13.47], [2.49, 11.64, 13.47], [2.63, 9.79, 13.62], [-1.76, 10.02, 13.79], [-0.09, 11.99, 13.78], [2.8, 7.95, 13.82], [-0.5, 8.96, 14.64], [-2.07, 11.96, 15.45], [2.48, 9.93, 15.46], [0.78, 7.9, 15.45], [-0.23, 12.15, 15.64], [2.81, 6.24, 15.72], [4.46, 8.31, 15.85], [-0.08, 10.31, 15.86], [2.86, 11.31, 16.67], [2.4, 8.23, 17.28], [0.9, 6.15, 17.45], [4.15, 10.29, 17.57], [4.26, 8.44, 17.73], [-0.09, 8.63, 17.91], [1.54, 10.61, 17.77], [4.31, 6.59, 17.77], [1.26, 7.54, 18.64], [3.24, 0.4, 30.85], [4.2, 3.45, 30.51], [5.29, 1.91, 27.99], [2.17, 1.92, 28.34], [3.24, 0.39, 25.43], [4.2, 3.44, 25.43], [5.19, 2.12, 22.86], [2.14, 1.95, 22.81], [3.77, 0.38, 20.07], [3.98, 3.77, 19.79], [1.09, 3.45, 30.85], [2.05, 6.51, 30.51], [3.13, 4.97, 27.99], [0.02, 4.98, 28.34], [1.09, 3.44, 25.43], [2.05, 6.5, 25.43], [3.03, 5.12, 22.58], [-0.01, 5.03, 22.87], [0.76, 2.84, 20.03], [2.52, 5.9, 19.58], [-1.06, 6.51, 30.85], [-0.1, 9.56, 30.51], [0.98, 8.02, 27.99], [4.09, 8.03, 28.34], [-1.06, 6.5, 25.43], [-0.11, 9.55, 25.43], [0.91, 8.17, 22.88], [4.09, 8.08, 22.83], [-0.43, 6.56, 20.11], [-0.14, 9.93, 19.96], [3.01, 9.56, 30.85], [0.13, 0.4, 30.51], [-1.17, 11.08, 27.99], [1.94, 11.09, 28.34], [3.01, 9.55, 25.43], [0.13, 0.39, 25.43], [-1.32, 11.23, 22.65], [1.85, 11.11, 22.86], [2.86, 8.96, 19.93], [-1.76, 11.81, 19.62]], "relaxed_positions_A": [[3.26, 2.57, 7.56], [1.43, 0.3, 7.64], [4.87, 4.53, 7.59], [5.06, 2.71, 7.55], [0.64, 2.91, 7.76], [2.37, 4.95, 7.83], [5.23, 0.89, 7.86], [1.91, 1.81, 8.51], [0.33, 4.83, 9.45], [4.88, 2.8, 9.48], [3.22, 0.79, 9.43], [2.18, 5.05, 9.6], [4.03, 5.3, 9.77], [0.63, 1.18, 9.8], [2.31, 3.19, 9.81], [5.27, 4.2, 10.63], [4.86, 1.13, 11.43], [2.0, 5.17, 11.46], [0.34, 3.17, 11.47], [0.48, 1.31, 11.62], [2.33, 1.53, 11.76], [3.96, 3.53, 11.77], [-0.55, 5.58, 11.81], [3.59, 0.46, 12.62], [1.99, 3.5, 13.43], [0.3, 1.4, 13.47], [3.69, 5.54, 13.45], [3.83, 3.69, 13.62], [-0.56, 3.91, 13.76], [1.09, 5.93, 13.77], [4.02, 1.84, 13.79], [0.7, 2.82, 14.59], [-0.9, 5.87, 15.45], [3.67, 3.77, 15.46], [2.04, 1.76, 15.34], [0.93, 6.07, 15.62], [4.0, 0.2, 15.82], [5.66, 2.2, 15.82], [1.09, 4.24, 15.73], [4.04, 5.19, 16.61], [3.76, 2.18, 17.62], [2.02, 0.11, 17.54], [5.33, 4.21, 17.56], [5.64, 2.39, 17.72], [1.26, 2.59, 17.45], [2.74, 4.5, 17.71], [5.62, 0.54, 17.79], [2.28, 1.61, 18.63], [2.06, 8.68, 7.56], [0.24, 6.41, 7.64], [3.68, 10.64, 7.59], [3.87, 8.83, 7.55], [-0.55, 9.02, 7.76], [1.18, 11.06, 7.83], [4.04, 7.0, 7.86], [0.71, 7.92, 8.51], [-0.86, 10.94, 9.45], [3.68, 8.91, 9.48], [2.03, 6.9, 9.43], [0.99, 11.16, 9.6], [2.83, 11.41, 9.77], [-0.56, 7.29, 9.8], [1.12, 9.3, 9.81], [4.08, 10.31, 10.63], [3.67, 7.24, 11.43], [0.8, 11.28, 11.46], [-0.85, 9.28, 11.47], [-0.71, 7.42, 11.62], [1.14, 7.64, 11.76], [2.77, 9.64, 11.77], [-1.74, 11.69, 11.81], [2.4, 6.57, 12.62], [0.79, 9.6, 13.46], [-0.9, 7.56, 13.48], [2.49, 11.65, 13.48], [2.63, 9.8, 13.62], [-1.75, 10.02, 13.79], [-0.07, 12.0, 13.8], [2.8, 7.96, 13.81], [-0.5, 8.96, 14.64], [-2.06, 11.96, 15.5], [2.49, 9.93, 15.47], [0.79, 7.91, 15.46], [-0.22, 12.16, 15.66], [2.79, 6.26, 15.73], [4.47, 8.34, 15.88], [-0.11, 10.32, 15.86], [2.86, 11.32, 16.67], [2.41, 8.22, 17.33], [0.87, 6.19, 17.47], [4.12, 10.33, 17.65], [4.25, 8.45, 17.76], [-0.07, 8.63, 17.85], [1.55, 10.62, 17.75], [4.29, 6.61, 17.76], [1.24, 7.57, 18.73], [3.37, 0.31, 30.62], [4.33, 3.36, 30.28], [5.41, 1.82, 27.76], [2.3, 1.83, 28.11], [3.37, 0.3, 25.2], [4.33, 3.35, 25.2], [5.33, 1.91, 22.71], [2.23, 1.8, 22.7], [3.69, 0.48, 20.06], [4.03, 3.82, 19.74], [1.22, 3.36, 30.62], [2.18, 6.42, 30.28], [3.26, 4.88, 27.76], [0.15, 4.89, 28.11], [1.22, 3.35, 25.2], [2.18, 6.41, 25.2], [3.15, 4.92, 22.48], [0.08, 4.92, 22.71], [0.86, 3.08, 19.98], [2.5, 5.98, 19.61], [-0.94, 6.42, 30.62], [0.02, 9.47, 30.28], [1.11, 7.93, 27.76], [4.22, 7.94, 28.11], [-0.94, 6.41, 25.2], [0.02, 9.46, 25.2], [1.09, 7.98, 22.77], [4.21, 7.92, 22.67], [-0.5, 6.63, 20.07], [-0.19, 10.14, 19.67], [3.14, 9.47, 30.62], [0.26, 0.31, 30.28], [-1.05, 10.99, 27.76], [2.07, 11.0, 28.11], [3.13, 9.46, 25.2], [0.26, 0.3, 25.2], [-1.09, 10.96, 22.54], [2.04, 10.98, 22.7], [2.83, 9.1, 19.92], [-1.84, 12.0, 19.75]], "largest_force_eV_per_A": 0.079}, "notes_on_the_results": {"warnings": ["Alone, the slab of Ni₃N has rearranged, moving an atom of N by 3.3 Å. Its bare levels are that slab's, and the work is measured against it.", "The method joins the film to the table's slab again only where under 0.5 J/m² of work is left, so this joined cell is the search's own, and may not be the lowest. A lower one would have a higher work, and could have another line-up and dipole.", "The comparison with measurements had each search's own bare slabs and joined cell, so it doesn't test a work that is found this way."]}, "run_times": ["structure search with the learned potential PET-MAD and D3 (136 atoms): 338 s on 16 vCPUs (AMD EPYC).", "r²SCAN+rVV10 relaxation of a slab in our DFT code, 5 runs (40 to 136 atoms): 93 to 1,074 s each on 16 vCPUs (AMD EPYC).", "r²SCAN+rVV10 single point of a slab in our DFT code, 2 runs (136 atoms): 242 to 366 s each on 60 vCPUs (AMD EPYC, Intel Xeon).", "r²SCAN+rVV10 single point of a slab in our DFT code, 3 runs (40 to 96 atoms): 71 to 517 s each on 16 vCPUs (AMD EPYC, Intel Xeon).", "r²SCAN+rVV10 single point of the table's slab in our DFT code (96 atoms): 225 s on 16 vCPUs (Intel Xeon)."]}